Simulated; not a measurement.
{"formula": "Sr3Ni2", "space_group": "Cmmm", "property": "Bader charges", "method": {"name": "r²SCAN, with Bader's analysis of the density", "program": "our DFT code", "known_error": "In our tests on over 100 crystals, our DFT code's and VASP's mean charges of an element differed by 0.01 e in the median, and by about 0.3 e at most, in perchlorates, where our DFT code's match a calculation with all the electrons."}, "notes": ["Sites are numbered by element in the order of the structure's list, and are given only where an element's atoms differ by 0.05 e or more.", "A Bader charge is not an oxidation state: in a salt it's usually smaller, and in an alloy it also counts how the atoms share the space.", "Our own script averages the atoms' charges, and gives any maximum of the density on a bond between two like atoms of a non-metal or metalloid to those atoms.", "Electrons between the atoms, as in an electride, count as an atom's unless the density has a maximum there."], "caution": "The crystal's structure or ground state is in some doubt; see the notes after the results.", "values": {"mean_charges_e": {"Sr": 0.87, "Ni": -1.22}, "charges_of_unlike_sites_e": {"Sr1": 0.32, "Sr2": 1.14}, "mean_basin_volumes_Å3": {"Sr": 31.4, "Ni": 30.2}, "electrons_outside_the_atoms_per_formula_unit": 0.17}, "structure": {"cell": {"a": 4.185, "b": 17.007, "c": 4.446}, "sites": [["Sr", "2a", 0, 0, 0], ["Sr", "4j", 0, 0.341, 0.5], ["Ni", "4i", 0, 0.2223, 0]], "relaxed_in": "r²SCAN", "starting_structure": "a calculated one from the Alexandria database"}, "ground_state": {"method": "r²SCAN", "program": "our DFT code", "energy_above_hull_meV_per_atom": 88, "magnetic_order": "ferromagnetic", "kind_of_order_is_decided_in_this_method": false}, "notes_on_the_results": {"notes": ["The density has maxima away from the nuclei, whose 0.17 electrons per formula unit belong to no atom.", "The basins leave out 2% of the cell, where the density is under 0.001 electrons per bohr³ or belongs to no atom.", "The remaining notes are on the crystal's structure and ground state.", "The magnetic order is undecided, since the lowest states are too close to rank with confidence. DFT often gives a metal weak moments that the real one lacks, so this one's may not be real."]}, "run_times": {"this_property": ["Our DFT code, r²SCAN single point with Bader charges (5 atoms, 576 k-points, spin-polarised): 3.2 min on 4 vCPUs (AMD EPYC)."]}}